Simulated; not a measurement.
{"property": "binding energies and charge levels of a defect pair", "host": "germanium", "formula": "Ge", "space_group": "Fd-3m", "defect": "Bi on a site of Ge next to Ga on a site of Ge", "symbol": "Bi_Ge–Ga_Ge", "method": "The defects' values and the gaps are calculated by DFT, and not measured. The main ones are the hybrid HSE06's, with r²SCAN's beside them where those were obtained. The program is the DFT code, a plane-wave PAW code, at 420 eV, with one mean-value k-point in each supercell. In every functional the cell is held at r²SCAN's lattice, and the host's sites and the distances between them are r²SCAN's. At each charge r²SCAN relaxed many starts in the small cell (sites, bonds made or broken, spins and random moves), and the best of those in the main cell. HSE06 then relaxed the best few at the charges that might be stable, with further starts where a carrier might settle on one atom. In the main cell the lowest states' energies add r²SCAN's change from that k-point to a 2×2×2 mesh. Charged cells have Kumagai and Oba's correction (Phys. Rev. B 89, 195205), by our own code, with the static permittivity. Band edges are the perfect crystal's in the same functional, a hybrid's from a coarse mesh plus r²SCAN's change to a fine one, and they aren't shifted to the measured gap. As a check of the size, r²SCAN's lowest structures were relaxed again in the large cell. There is no spin–orbit coupling, dispersion term or vibrational energy. Each run's spin is collinear and fixed. Open shells with no net spin were tried only on dangling bonds in a covalent crystal, or where some moments had turned over by themselves. Holes on separate anions were mostly tried only with parallel spins, so their net spin is undecided.", "known_error": "Against 60 measured levels of pairs, most of them in Si and none a deep one in an oxide, this method's HSE06 missed by 0.09 eV on average and by at most 0.42, so close levels or spins may be in the wrong order, and 14 of the 60 came out metastable or at or beyond a band's edge. Against 18 measured binding energies HSE06 missed by 0.21 eV on average and by at most 0.74, nearly always binding too strongly. Other functionals' values weren't checked against measurements. Levels in wide-gap oxides and nitrides are probably less sure, since they move with the share of exact exchange. The large cell moved about 95% of r²SCAN's levels and bindings by 0.09 eV or less, though it tends to move a layered host's further. Searching 61 defects again, with three times the random moves, found a lower state in HSE06 for 5 of them, by 0.2 to 0.5 eV, and at 7 of 183 stable charges.", "definitions": "The two parts are nearest neighbours of their kinds of site, and an interstitial lies beside its partner or on an atom beside it. A binding energy is the separate parts' energy less the pair's, so it's positive where they attract. At a fixed charge the parts share it in the cheapest way that their counted states allow, which may leave a hole (h⁺) or an electron (e⁻) to the crystal. At a given Fermi level each has its own stable charge, and electrons come and go at that level. A neutral defect is the lowest of its neutral state and its charged ones with their carriers given to the crystal, at the band's edge or self-trapped. Each charge has the lowest sites, shape and spin that were found for it, so a level may join states on unlike sites. Levels are thermodynamic. Stable charges, structures and unlabelled values are HSE06's. A level at or just beyond an edge is of a localised state, and may lie inside the real gap, above all where HSE06's is too narrow. Another functional's values are for the same charges, from its own valence band, and may lie outside its own gap. They're left out where no such state was obtained in it, or its lowest isn't counted. A state isn't counted if a carrier has over 30% of its weight spread on the far half of the atoms, so shallow, hydrogen-like levels are missing, and such a donor or acceptor shows as charged across the gap. Nor is one in which the host breaks down at an extreme charge, by joining its anions with more holes than the parts bring or by further atoms leaving their sites, though most that have a milder charge's shape do count, as do most pairs with v_O at +2. Such states weren't searched in full. A state's energy is its cell's less the perfect cell's, with its electrons exchanged at the valence band's top and no reservoir for its atoms. Its nearest atoms are in Å from its middle. An atom's moment is the spin in its share of the cell, which can be a neighbour's dangling bond's. A small v is a vacancy.", "notes_with_values_in_HSE06_unless_they_name_another_method": [], "band_gap_eV": {"HSE06": 0.75, "r2SCAN": 0.35}, "binding_energies": {"at_fixed_charge": [{"reaction": "Bi_Ge(+1) + Ga_Ge(-1) → Bi_Ge–Ga_Ge(0)", "binding_eV": {"HSE06": 0.44, "r2SCAN": 0.41, "r2SCAN_in_the_large_cell": 0.41}}], "by_fermi_level_in_HSE06": [{"fermi_level": "the valence band's top", "reaction": "Bi_Ge(+1) + Ga_Ge(-1) → Bi_Ge–Ga_Ge(0)", "binding_eV": {"HSE06": 0.44}}, {"fermi_level": "mid-gap", "reaction": "Bi_Ge(+1) + Ga_Ge(-1) → Bi_Ge–Ga_Ge(0)", "binding_eV": {"HSE06": 0.44}}, {"fermi_level": "the conduction band's bottom", "reaction": "Bi_Ge(+1) + Ga_Ge(-1) → Bi_Ge–Ga_Ge(0)", "binding_eV": {"HSE06": 0.44}}], "between_neutral_defects_in_HSE06": {"binding_eV": {"HSE06": 1.18}, "with_their_carriers_in_the_crystal": ["Bi_Ge(+1)", "Ga_Ge(-1)"]}, "further_apart_in_r2SCAN": {"charge": 0, "about": "Some pairings beyond nearest neighbours, on the nearest pair's kinds of site, each relaxed once at its spin, with no search. A negative energy means that it's bound more strongly.", "pairings": [{"sites_apart_Å": 4.01, "energy_above_the_nearest_pair_eV": {"r2SCAN": 0.18}}, {"sites_apart_Å": 4.71, "energy_above_the_nearest_pair_eV": {"r2SCAN": 0.21}}, {"sites_apart_Å": 5.68, "energy_above_the_nearest_pair_eV": {"r2SCAN": 0.24}}]}}, "stable_charges_in_HSE06": [0], "charge_transition_levels": [], "parts_alone": {"Bi_Ge": {"stable_charges_in_HSE06": [1], "charge_transition_levels": []}, "Ga_Ge": {"stable_charges_in_HSE06": [-1], "charge_transition_levels": []}}, "states": [{"method": "HSE06, with r²SCAN's change to the finer mesh in its energy", "charge": 0, "stable_for_fermi_levels_eV": [0.0, 0.75], "net_spin_μB": 0, "structure": "One Bi lies on a 4-fold site of Ge, with 3 Ge at 2.68 Å and 1 Ga at 2.69 Å. One Ga lies 0.32 Å from a 4-fold site of Ge, with 3 Ge at 2.41 Å and 1 Bi at 2.69 Å. Those two atoms are 2.69 Å apart.", "energy_eV": {"HSE06": -7591.36}, "of_which_Kumagai_Oba_correction_eV": 0, "nearest_atoms": ["Bi 0.78 0.78 -0.78", "Ga -0.78 -0.78 0.78", "Ge 0.84 -2.04 2.04", "Ge -2.04 -2.04 -0.84", "Ge -2.04 0.84 2.04", "Ge -0.69 2.36 -2.36", "Ge 2.36 2.36 0.69", "Ge 2.36 -0.69 -2.36"]}], "search": {"charges_tried": [-2, -1, 0, 1, 2], "r2SCAN_relaxations_in_the_small_cell": 183, "r2SCAN_relaxations_in_the_main_cell": 6, "HSE06_relaxations": 1}, "host_crystal": {"lattice": "relaxed in r²SCAN", "primitive_cell_Å": ["0.0000 2.8377 -2.8377", "-2.8373 -2.8377 0.0000", "0.0000 2.8377 2.8377"], "atoms_Å": ["Ge -2.1280 0.7094 -2.1283", "Ge -0.7093 2.1283 2.1283"], "static_permittivity_in_r2SCAN_xx_yy_zz": [17.6, 17.6, 17.6], "supercells": {"small": {"atoms": 64, "nearest_image_Å": 11.3}, "main": {"atoms": 216, "nearest_image_Å": 17.0, "matrix": [[3, 6, 3], [3, 0, 3], [3, 0, -3]], "k_point": [0.23, -0.23, -0.25]}, "large": {"atoms": 440, "nearest_image_Å": 23.7}}}, "run_times": ["search of many r²SCAN relaxations, four at a time, in the small cell, 9 runs (64 atoms): 505 to 1,657 s each on 16 vCPUs (AMD EPYC).", "r²SCAN relaxation, in the main cell: 79 s on 32 vCPUs (AMD EPYC).", "r²SCAN relaxation, in the main cell, 9 runs: 6 to 11 s each on one H100.", "HSE06 band edges, in the primitive cell (2 atoms): 10 s on 32 vCPUs (AMD EPYC).", "r²SCAN band edges, in the primitive cell, 2 runs (2 atoms): 6 to 20 s each on 32 vCPUs (AMD EPYC).", "HSE06 relaxation, in the main cell, 2 runs: 16 to 20 s each on one H100.", "r²SCAN single point, in the main cell on 2×2×2 k-points: 239 s on 32 vCPUs (AMD EPYC).", "r²SCAN single point, in the main cell on 2×2×2 k-points, 5 runs: 11 to 12 s each on one H100.", "r²SCAN single point, in the main cell: 5 s on one H100.", "r²SCAN relaxation, in the large cell, 2 runs: 14 to 18 s each on one H100."]}